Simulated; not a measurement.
{"material": "GaN with Sc on 33.3% of the cation sites, as a (0001) film at +2% biaxial strain", "wanted": "its permittivity, stiffness and piezoelectric constants", "series": ["GaN with n Sc on cation sites, in a cell of 48 formula units, as a film at +2% strain: the number n changes", "GaN with 16 Sc on cation sites, in a cell of 48 formula units, as a film: the strain changes", "GaN with 16 X on cation sites, in a cell of 48 formula units, as a film at +2% strain: the element X changes"], "method": "Plane-wave PAW DFT in our DFT code, at 0 K, in a neutral periodic cell of 48 formula units, Ga32Sc16N48, with a smooth cutoff centred at 570 eV (510 in HSE06). Structures were searched with the learned potential PET-MAD, and relaxed on the forces of r²SCAN+rVV10. The cations are in one fixed quasi-random arrangement. The film is a bulk cell with no surfaces, whose plane is held at this strain from the same composition's stress-free wurtzite phase (positive is tensile). Its height is free. Values in r²SCAN, PBEsol and LDA are each relaxed again in that functional, on its own lattice. Gaps are between the last filled and the first empty level on four k-points that include Γ, after a search for lower electronic states, and HSE06's are on the r²SCAN+rVV10 structures. Optical permittivities and Born charges are by perturbation theory, on k-points that our DFT code refines. The ions' harmonic response, the stiffness and the Berry phases are by finite differences on a shifted 2×2×2 k-mesh.", "definitions": "Permittivities are relative and at fixed strain, stiffnesses are at fixed field, and piezoelectric constants are the proper ones. All are those of one domain, with no part from moving walls, hopping defects or a change of phase. Axis 3 is c, from a cation to the anion that it bonds along c, and the tensors are averaged about it. d33f = e33/C33 and e31f = e31 − e33·C13/C33 are a clamped film's, kt² = e33²/(e33² + ε₀·ε33·C33), and the sound speed is the longitudinal one at open circuit. Stiffnesses are the slopes of the stress in the strained state, and C13 is that of σ3. The effective polar frequency is that at which one vibration with all the Born charges' strength would give the ions' part of the permittivity. The shifts are means along axis 3, for a field or a strain along it, and linearity is tested only there. Coordinations are Hoppe's effective ones.", "known_errors": ["Mean errors of r²SCAN+rVV10 against measurements at room temperature, with marks that were set beforehand: undoped wurtzites' stiffness, 5% on 15 values (mark 10%); undoped wurtzites' piezoelectric constants, 17% on 6 values (mark 20%); undoped wurtzites' static permittivity, 8% on 5 values (mark 15%); d33 in wurtzite alloys other than AlScN, 57% on 4 values (mark 30%), which misses; their gain in d33, 37% on 6 changes with doping (mark 50%); wurtzites' optical permittivity, 12% on 11 values (mark 10%) and 37% on 5 changes with doping (mark 50%), which misses.", "For GaN alone, the sizes were off by these amounts: static permittivity +0 to +1% (2 values); stiffness −2 to +5% (5 values); optical permittivity +1% (1 value).", "Most alloys' measured values are films' or resonators', and laboratories differ by up to about half, so that error may not all be the method's. Strained films, GaN's piezoelectric constants and hosts other than AlN, GaN and ZnO weren't checked against measurements.", "Against denser k-meshes, in three alloys, the semilocal permittivities, stiffnesses and e33 moved by 0.2% at most, and the shears' e by under 2%.", "In 8 polar cells VASP, along our DFT code's patterns of shifts, differed on average by 12.6% in the ions' part of ε33, 1.2% in e33 and 0.3% in C33.", "In 12 nitride alloys, the standard deviation between two or three quasi-random arrangements was 0 to 8% in e33, 1 to 12% in d33f and 0 to 5% in ε33."], "phases": {"wurtzite": {"static_permittivity_33": {"r²SCAN+rVV10": 14.83, "r²SCAN": 14.77, "PBEsol": 15.72, "LDA": 15.42}, "static_permittivity_11": {"r²SCAN+rVV10": 11.12, "r²SCAN": 11.22, "PBEsol": 11.76, "LDA": 11.41}, "optical_permittivity_33": {"r²SCAN+rVV10": 6.01, "r²SCAN": 5.99, "PBEsol": 6.58, "LDA": 6.46}, "optical_permittivity_11": {"r²SCAN+rVV10": 5.86, "r²SCAN": 5.84, "PBEsol": 6.35, "LDA": 6.26}, "e33_C_per_m2": {"r²SCAN+rVV10": 2.47, "r²SCAN": 2.34, "PBEsol": 2.47, "LDA": 2.63}, "e31_C_per_m2": {"r²SCAN+rVV10": -0.46, "r²SCAN": -0.41, "PBEsol": -0.45, "LDA": -0.51}, "e15_C_per_m2": {"r²SCAN+rVV10": -0.15, "r²SCAN": -0.12, "PBEsol": -0.15, "LDA": -0.17}, "d33f_pm_per_V": {"r²SCAN+rVV10": 13.06, "r²SCAN": 12.2, "PBEsol": 13.91, "LDA": 14.27}, "e31f_C_per_m2": {"r²SCAN+rVV10": -2.0, "r²SCAN": -1.8, "PBEsol": -2.02, "LDA": -2.25}, "thickness_coupling_kt2_percent": {"r²SCAN+rVV10": 19.8, "r²SCAN": 17.9, "PBEsol": 19.8, "LDA": 21.6}, "C33_GPa": {"r²SCAN+rVV10": 189, "r²SCAN": 192, "PBEsol": 178, "LDA": 185}, "C11_GPa": {"r²SCAN+rVV10": 270, "r²SCAN": 267, "PBEsol": 257, "LDA": 273}, "C12_GPa": {"r²SCAN+rVV10": 129, "r²SCAN": 123, "PBEsol": 123, "LDA": 134}, "C13_GPa": {"r²SCAN+rVV10": 118, "r²SCAN": 114, "PBEsol": 113, "LDA": 122}, "C44_GPa": {"r²SCAN+rVV10": 88, "r²SCAN": 88, "PBEsol": 82, "LDA": 86}, "sound_speed_along_c_km_per_s": {"r²SCAN+rVV10": 6.85, "r²SCAN": 6.84, "PBEsol": 6.63, "LDA": 6.74}, "gap_eV": {"r²SCAN+rVV10": 2.62, "r²SCAN": 2.64, "PBEsol": 2.19, "LDA": 2.38, "HSE06": 3.42}, "lattice_constants_A": {"r²SCAN+rVV10": [3.365, 5.073], "r²SCAN": [3.371, 5.095], "PBEsol": [3.365, 5.073], "LDA": [3.335, 5.018]}, "what_explains_them_in_r²SCAN+rVV10": {"c_over_a": 1.508, "mean_u": 0.3967, "least_and_most_buckling_of_a_column_A": [0.39, 0.59], "volume_per_cation_site_A3": 24.87, "density_g_per_cm3": 5.038, "by_element": {"Ga": {"coordination": 4.0, "bond_A": 1.974, "bader_charge_e": 1.64, "born_charge_11_33_e": [2.74, 2.83], "shift_against_N_pm_per_MV_per_cm": 0.32, "shift_against_N_pm_per_percent_of_strain": 1.11}, "Sc": {"coordination": 4.0, "bond_A": 2.095, "bader_charge_e": 1.9, "born_charge_11_33_e": [3.02, 3.4], "shift_against_N_pm_per_MV_per_cm": 0.54, "shift_against_N_pm_per_percent_of_strain": 2.6}, "N": {"coordination": 3.9, "bond_A": 2.006, "bader_charge_e": -1.73, "born_charge_11_33_e": [-2.83, -3.02]}}, "mean_stress_in_the_plane_GPa": 5.5, "effective_polar_frequency_11_33_per_cm": [519, 428], "ions'_part_of_the_permittivity_33": {"linear": 8.82, "between fields of ±1 MV/cm": 8.83}, "with_the_ions_clamped": {"e33_C_per_m2": -0.75, "C33_GPa": 337}, "ions'_part_of_e33_C_per_m2": {"linear": 3.22, "between strains of ±0.5%": 3.22}}}}, "changes": {"from": "GaN with Sc on 33.3% of the cation sites, as a (0001) film at 0% biaxial strain", "the wurtzite phase's static permittivity along c": {"r²SCAN+rVV10": 1.68, "r²SCAN": 1.58, "PBEsol": 1.83, "LDA": 1.89, "methods_agree_on_the_sign": "yes"}, "the wurtzite phase's e33, in C/m²": {"r²SCAN+rVV10": 0.72, "r²SCAN": 0.7, "PBEsol": 0.76, "LDA": 0.8, "methods_agree_on_the_sign": "yes"}, "the wurtzite phase's d33 with its plane clamped, in pm/V": {"r²SCAN+rVV10": 5.57, "r²SCAN": 5.25, "PBEsol": 6.23, "LDA": 6.37, "methods_agree_on_the_sign": "yes"}, "the wurtzite phase's thickness coupling kt², in %": {"r²SCAN+rVV10": 9.7, "r²SCAN": 9.0, "PBEsol": 10.2, "LDA": 10.8, "methods_agree_on_the_sign": "yes"}, "the wurtzite phase's C33, in GPa": {"r²SCAN+rVV10": -45, "r²SCAN": -44, "PBEsol": -44, "LDA": -47, "methods_agree_on_the_sign": "yes"}}, "r²SCAN+rVV10_structure_of_the_wurtzite_phase": {"cell_A": [[10.095, 0.0, 0.0], [0.0, 11.657, 0.0], [0.0, 0.0, 10.146]], "fractional_positions": {"Ga": "0.9992 0.0089 0.0015; 0.1675 0.2440 0.0015; 0.9983 0.1610 0.2533; 0.9940 0.0053 0.5039; 0.1548 0.2545 0.5026; 0.9954 0.1705 0.7530; 0.1652 0.4145 0.7555; 0.9935 0.6694 0.2552; 0.1577 0.9220 0.2552; 0.9925 0.4958 0.5076; 0.9972 0.6692 0.7475; 0.1614 0.9206 0.7509; 0.3332 0.1683 0.2612; 0.5057 0.4079 0.2605; 0.5096 0.2475 0.5052; 0.3399 0.4967 0.0083; 0.5010 0.7474 0.0004; 0.5092 0.9188 0.2560; 0.5113 0.7498 0.5043; 0.5028 0.9125 0.7491; 0.8332 0.2468 0.0032; 0.6686 0.1613 0.2557; 0.6725 0.9978 0.5057; 0.8322 0.2494 0.5033; 0.6740 0.1654 0.7517; 0.8313 0.4144 0.7546; 0.6594 0.4975 0.0014; 0.8359 0.9193 0.2553; 0.6767 0.5015 0.5044; 0.8299 0.7503 0.5055; 0.6724 0.6681 0.7549; 0.8389 0.9214 0.7502", "Sc": "0.1610 0.4115 0.2374; 0.9977 0.4988 0.9841; 0.1615 0.7551 0.9995; 0.1581 0.7529 0.4924; 0.3319 0.0000 0.0043; 0.5000 0.2529 0.9967; 0.3355 0.9979 0.4841; 0.3291 0.1644 0.7347; 0.5046 0.4188 0.7376; 0.3376 0.6712 0.2433; 0.3306 0.4957 0.4862; 0.3336 0.6668 0.7465; 0.6691 0.0000 0.9934; 0.8312 0.4129 0.2443; 0.8345 0.7554 0.9919; 0.6693 0.6678 0.2447", "N": "0.9974 0.0015 0.1946; 0.1656 0.2341 0.1950; 0.9949 0.1673 0.4456; 0.1489 0.4137 0.4423; 0.9993 0.0066 0.6953; 0.1510 0.2558 0.6945; 0.9993 0.1721 0.9453; 0.1785 0.4099 0.9550; 0.9955 0.5115 0.1879; 0.1572 0.7568 0.2104; 0.9848 0.6584 0.4498; 0.1510 0.9259 0.4456; 0.9984 0.4995 0.7069; 0.1577 0.7559 0.7018; 0.9993 0.6682 0.9378; 0.1566 0.9270 0.9441; 0.3355 0.0006 0.2188; 0.5009 0.2444 0.2059; 0.3317 0.1801 0.4590; 0.5157 0.4115 0.4572; 0.3338 0.9873 0.6935; 0.5123 0.2430 0.6990; 0.3277 0.1679 0.9405; 0.4982 0.4243 0.9426; 0.3440 0.4914 0.2098; 0.5043 0.7628 0.1921; 0.3427 0.6740 0.4526; 0.5171 0.9112 0.4478; 0.3217 0.4948 0.6910; 0.5138 0.7503 0.6965; 0.3364 0.6611 0.9604; 0.4984 0.9062 0.9410; 0.6700 0.0002 0.2000; 0.8337 0.2372 0.1953; 0.6700 0.1624 0.4491; 0.8329 0.4131 0.4509; 0.6701 0.9996 0.7005; 0.8330 0.2509 0.6957; 0.6744 0.1709 0.9427; 0.8199 0.4099 0.9494; 0.6559 0.4932 0.1940; 0.8409 0.7593 0.1967; 0.6707 0.6650 0.4499; 0.8350 0.9165 0.4495; 0.6816 0.5080 0.6963; 0.8341 0.7547 0.7011; 0.6609 0.6609 0.9502; 0.8453 0.9267 0.9402"}}, "run_times": ["one phase's search with PET-MAD, and its r²SCAN+rVV10 relaxations in our DFT code (96 atoms): 135 s on 4 vCPUs (AMD EPYC).", "one phase's search with PET-MAD, and its r²SCAN+rVV10 relaxations in our DFT code (96 atoms): 121 s on 8 vCPUs (AMD EPYC).", "one phase's r²SCAN+rVV10 relaxations in our DFT code as a clamped film, with starts and steps from PET-MAD (96 atoms): 186 s on 8 vCPUs (AMD EPYC).", "r²SCAN+rVV10 relaxations and responses to fields and strains, for 1 phase, in our DFT code (96 atoms): 131 s on one H200.", "the phases relaxed again in r²SCAN, in our DFT code, with steps from PET-MAD (96 atoms): 127 s on 8 vCPUs (AMD EPYC).", "r²SCAN relaxations and responses to fields and strains, for 1 phase, in our DFT code (96 atoms): 82 s on one H200.", "the phases relaxed again in PBEsol, in our DFT code, with steps from PET-MAD (96 atoms): 80 s on 8 vCPUs (AMD EPYC).", "PBEsol relaxations and responses to fields and strains, for 1 phase, in our DFT code (96 atoms): 67 s on one H200.", "the phases relaxed again in LDA, in our DFT code, with steps from PET-MAD (96 atoms): 88 s on 8 vCPUs (AMD EPYC).", "LDA relaxations and responses to fields and strains, for 1 phase, in our DFT code (96 atoms): 59 s on one H200.", "HSE06 single points in our DFT code, with a search for lower electronic states (96 atoms): 21 s on one H200."]}